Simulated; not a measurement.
{"formula": "Pt2TeSe", "space_group": "R3m", "property": "electric field gradients and quadrupole couplings", "method": {"name": "r²SCAN+rVV10", "program": "dft", "known_error": "In our tests on 74 crystals, 83 quadrupole couplings of various elements lay typically 10% from the measured ones, and within 25% four times in five, though small ones can be far off."}, "notes": ["The gradients are for atoms at rest. Vzz is the tensor's principal value of largest size. A site's number counts its element's sites in the structure's order.", "Spin–orbit coupling is left out, which can move the gradients at and beside Pt and Te. In our tests it moved some heavy elements' by next to nothing, and Bi's in Bi₂Se₃ by over half."], "caution": "Some of these results are doubtful; see the notes after them.", "values": {"sites": {"Pt1": {"Vzz_1e21_V_per_m2": null}, "Pt2": {"Vzz_1e21_V_per_m2": null}, "Te": {"Vzz_1e21_V_per_m2": -15.5, "asymmetry": 0.0}, "Se": {"Vzz_1e21_V_per_m2": -5.61, "asymmetry": 0.0, "Vzz_axis": "along c"}}}, "structure": {"cell": {"a": 3.848, "c": 19.864}, "sites": [["Pt", "3a", 0, 0, 0], ["Pt", "3a", 0, 0, 0.2559], ["Te", "3a", 0, 0, 0.5229], ["Se", "3a", 0, 0, 0.7204]], "relaxed_in": "r²SCAN+rVV10", "starting_structure": "a calculated one from the Alexandria database"}, "ground_state": {"method": "r²SCAN+rVV10", "program": "dft", "energy_above_hull_meV_per_atom": 53, "magnetic_order": "none"}, "notes_on_the_results": {"notes": ["In 10²¹ V/m², Vzz comes out as −0.93 (asymmetry 0.00) at Pt1 and +3.13 (asymmetry 0.00) at Pt2. That isn't given as a value, since it's what is left of large parts that cancel, on which our codes have disagreed.", "By Löwdin's projections, Se's p orbital along the axis of Vzz holds 1.48 electrons, and the two across it 1.41 each on average. These counts move charge from anions to cations, so they compare only between sites with like neighbours, and to about 0.03 electron. In our tests an imbalance of under 0.2 electron followed the gradient poorly.", "At Te, a coarser mesh of k-points may change the gradient by up to a quarter, or by 0.04 × 10²¹ V/m² where it is small."]}, "run_times": {"this_property": ["r²SCAN+rVV10 single point with electric field gradients, 2 runs (4 atoms): 13 s (5,324 k-points) and 17 s (13,500 k-points) on 16 vCPUs (AMD EPYC).", "r²SCAN+rVV10 single point (4 atoms, 2,916 k-points): 54 s on 4 vCPUs (Intel Xeon).", "Together these used 12 vCPU-minutes."]}}